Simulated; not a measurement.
{"formula": "Np2OF8", "space_group": "Immm", "property": "magnetic ground state among collinear orders", "method": {"name": "r²SCAN+rVV10", "program": "dft", "known_error": "On compounds of Ce, Yb and the actinides in our tests, it told rightly whether a magnet has a net moment or is an antiferromagnet in 29 of 41, and gave moments to 30 of 43 that have no magnetic order."}, "notes": ["The moments are spins alone, and a site's is that within a sphere whose radius is about 0.4 of its atom's shortest bond.", "A label such as F1 counts that element's sites, in the structure's order.", "The values with spin–orbit coupling rest on a further run, with no atom moved and the spins started along c. All the others leave it out. A small change in an actinide's spin doesn't show that the coupling matters little.", "A partly filled 5f shell has several states in r²SCAN, and a calculation can end in one that is up to 0.1 eV per atom above the lowest, with another gap and another ranking of the magnetic orders.", "The moments on neptunium are the spins alone, without the orbital moment, which opposes the spin and is usually as large or larger. The real moments on neptunium, and their order, may be quite different, or they may vanish.", "r²SCAN puts the filled 5f levels of neptunium too high and the empty ones too low, so the real gap may be much wider than r²SCAN's, as it was by 1.5 to 2 eV in our tests of three dioxides.", "With spin–orbit coupling a gap in r²SCAN+rVV10 is usually too narrow, so it needn't be nearer the real one than the gap without."], "caution": "Some of these results are doubtful; see the notes after them.", "structure": {"cell": {"a": 4.432, "b": 7.643, "c": 11.267}, "sites": [["Np", "4i", 0, 0, 0.1805], ["O", "2a", 0, 0, 0], ["F", "4i", 0, 0, 0.3566], ["F", "4j", 0.5, 0, 0.1482], ["F", "8l", 0, 0.2664, 0.175]], "relaxed_in": "r²SCAN+rVV10", "starting_structure": "a calculated one from the Alexandria database"}, "values": {"magnetic_order": "antiferromagnetic", "kind_of_order_is_decided_in_this_method": true, "net_moment_μB_per_formula_unit": 0.0, "site_moments_μB": {"Np": [1.74, -1.74], "F1": [0.05, -0.05], "F3": [0.03, -0.03]}, "with_spin_orbit": {"sizes_of_spin_moments_μB": {"Np": 1.63}}, "without_it_on_the_same_k_points": {"sizes_of_spin_moments_μB": {"Np": 1.73}}, "list_of_orders_from_another_structure_or_filling": [{"order": "the ground state's order (spins opposed in all of the Np–Np pairs at 4.08 Å, none at 4.44 Å, half at 4.76 Å and none at 7.37 Å)", "energy_meV_per_magnetic_atom": -355}, {"order": "spins opposed in none of the Np–Np pairs at 4.08 Å, none at 4.44 Å, half at 4.76 Å and all at 7.37 Å", "energy_meV_per_magnetic_atom": -345}, {"order": "spins opposed in all of the Np–Np pairs at 4.08 Å, all at 4.44 Å, half at 4.76 Å and all at 7.37 Å", "energy_meV_per_magnetic_atom": -276}, {"order": "spins opposed in none of the Np–Np pairs at 4.08 Å, all at 4.44 Å, half at 4.76 Å and none at 7.37 Å", "energy_meV_per_magnetic_atom": -266}, {"order": "parallel spins", "energy_meV_per_magnetic_atom": 0}]}, "ground_state": {"method": "r²SCAN+rVV10", "program": "dft", "energy_above_hull_meV_per_atom": 127}, "notes_on_the_results": {"notes": ["By their coarse meshes of k-points, the list's energies can be several meV off.", "Spins are opposed in all of the Np–Np pairs at 4.07 Å and in none at 4.43 Å. The spins form (011) layers 2.3 to 4.0 Å apart, two up and two down. The pairs that O or F bridges at over 140° are Np–O–Np at 4.07 Å (180°), all opposed; and Np–F–Np at 4.43 Å (161°), all parallel.", "This is the lowest state found from 16 collinear starts. The list's distances and energies, per Np, are from rougher runs with fewer k-points, on the structure to which parallel spins first relaxed. With the two compared states relaxed and with the full k-points, this state lies 10.0 meV per Np below parallel spins. The list leaves out further states, from −123 up. In the list, the state at 0 is a metal.", "Parallel spins gain 353 meV per Np by a distortion that changes the crystal's symmetry, to which an opposed order led, and the comparison allows for that. Much of that gain may come from another filling of the f orbitals, and not from the atoms' moves.", "In its magnetic order, a distortion strains the crystal by up to 0.4% and shifts atoms by up to 0.07 Å, which is averaged out in the structure that is given.", "The list is from before parallel spins gained 353 meV per Np, so its differences hold much of that gain, and aren't couplings of the spins."]}}